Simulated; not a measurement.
{"formula": "Mn3Fe2Ti(PO4)6", "space_group": "P1", "property": "effective masses", "method": {"name": "r²SCAN+U without spin–orbit coupling or phonons, as the bare bands' conductivity masses, averaged over each edge's carriers at 300 K", "program": "The DFT code and BoltzTraP2 26.3.1"}, "notes": ["A carrier's mass is the harmonic mean over directions.", "The distance to the next band is the least at one k-point, among the states within 0.1 eV of the edge.", "A density-of-states mass is that of one band with both spins which would hold as many carriers.", "The moments are held in their order, which a real crystal may have lost at 300 K. Another order, even of nearly the same energy, can halve or double a heavy mass.", "Values are capped at 50 mₑ. A heavier mass is only rough, and the interpolation's noise can make it far too light.", "These masses can depend strongly on the U, and with the same U two codes differed by a quarter in one of our tests. Real carriers in such a crystal may hop as small polarons, which are left out.", "Coordinates of k are in the reciprocal axes of the conventional cell.", "The remaining notes are on the crystal's structure and ground state.", "In our tests on oxides, the gap in r²SCAN with a U missed measured ones by 0.5 eV on average, and was about as often too wide as too narrow.", "r²SCAN+U can choose the wrong magnetic order, or give one to a crystal that really has none.", "With a U, an order of the d orbitals can distort a crystal far more than it really does."], "caution": "Some of these results are doubtful; see the notes after them.", "values": {"electron_mass_mₑ": 1.4, "electron_masses_by_direction_mₑ": {"at 4° from [1−10]": 0.88, "at 6° from [110]": 0.95, "at 2° from the normal to the ab plane": 30}, "electron_density_of_states_mass_mₑ": 1.6, "effective_density_of_conduction_states_at_300_K_per_cm3": 4.9e+19, "conduction_bottom_at": "zone-boundary point k = (0, 0, 0.5)", "distance_to_the_next_conduction_band_of_its_spin_eV": 0.15, "distance_to_the_conduction_bottom_of_the_other_spin_eV": 0.78, "hole_mass_mₑ": "over 50", "hole_masses_by_direction_mₑ": {"at 16° from [111]": "over 50", "at 18° from [1−10]": "over 50", "at 21° from c": "over 50"}, "hole_density_of_states_mass_mₑ": 17, "effective_density_of_valence_states_at_300_K_per_cm3": 1.7e+21, "valence_top_at": "Γ", "distance_to_the_next_valence_band_of_its_spin_eV": 0.06, "distance_to_the_valence_top_of_the_other_spin_eV": 0.41}, "structure": {"cell": {"a": 8.26, "b": 8.45, "c": 8.547, "alpha": 119.59, "beta": 118.65, "gamma": 90.03}, "sites": [["Mn", "1a", 0, 0, 0], ["Mn", "1a", 0.1453, 0.7113, 0.4228], ["Mn", "1a", 0.6409, 0.2084, 0.414], ["Fe", "1a", 0.0731, 0.3537, 0.7048], ["Fe", "1a", 0.5725, 0.8546, 0.7066], ["Ti", "1a", 0.504, 0.4947, 0.9942], ["P", "1a", 0.3163, 0.0953, 0.9054], ["P", "1a", 0.3195, 0.3983, 0.501], ["P", "1a", 0.3185, 0.8142, 0.207], ["P", "1a", 0.8125, 0.5974, 0.4882], ["P", "1a", 0.8262, 0.8973, 0.2127], ["P", "1a", 0.842, 0.3207, 0.9301], ["O", "1a", 0.0043, 0.67, 0.5231], ["O", "1a", 0.0103, 0.8579, 0.3335], ["O", "1a", 0.0136, 0.4803, 0.1535], ["O", "1a", 0.1291, 0.0383, 0.8833], ["O", "1a", 0.1347, 0.846, 0.078], ["O", "1a", 0.1382, 0.2441, 0.2992], ["O", "1a", 0.3058, 0.2624, 0.8739], ["O", "1a", 0.3111, 0.4301, 0.6929], ["O", "1a", 0.3118, 0.6167, 0.0404], ["O", "1a", 0.3304, 0.9309, 0.7183], ["O", "1a", 0.3309, 0.7952, 0.385], ["O", "1a", 0.335, 0.5961, 0.5267], ["O", "1a", 0.4992, 0.1442, 0.1083], ["O", "1a", 0.5029, 0.9745, 0.3332], ["O", "1a", 0.5083, 0.3635, 0.5252], ["O", "1a", 0.6425, 0.5219, 0.2586], ["O", "1a", 0.6451, 0.7384, 0.1024], ["O", "1a", 0.6508, 0.3636, 0.8932], ["O", "1a", 0.7719, 0.7525, 0.6448], ["O", "1a", 0.8058, 0.9062, 0.0283], ["O", "1a", 0.8127, 0.1253, 0.9028], ["O", "1a", 0.8345, 0.4328, 0.5217], ["O", "1a", 0.8392, 0.0923, 0.3873], ["O", "1a", 0.8748, 0.3054, 0.7632]], "relaxed_in": "r²SCAN+U (U = 1.7 eV on Mn, 2.5 eV on Fe and 1.4 eV on Ti)", "starting_structure": "a calculated one from the Alexandria database"}, "ground_state": {"method": "r²SCAN+U", "program": "dft", "energy_above_hull_meV_per_atom": 66, "magnetic_order": "ferrimagnetic", "kind_of_order_is_decided_in_this_method": false}, "notes_on_the_results": {"notes": ["Holes, whose edge lies at Γ: 250 mₑ at 16° from [111], 320 at 18° from [1−10] and 1000 at 21° from c, with a harmonic mean of 370. Their density-of-states mass, that of one band with both spins which would hold as many carriers as all their valleys do, is 16.7 mₑ. At the edge's own wavevector, the next band of its spin lies 0.09 eV lower. Among the states within 0.1 eV of the edge, that vertical distance falls to about 0.06 eV. The other spin's edge lies about 0.41 eV lower.", "The gap of these bands, 0.55 eV, is well under HSE06's, 1.21, but HSE06 can overstate the gaps of such compounds, so either may be the nearer.", "The real crystal may be a metal, without these band edges.", "The remaining notes are on the crystal's structure and ground state.", "The crystal's relaxation began in space group R3 with 36 atoms in the primitive cell, and didn't keep that symmetry.", "The magnetic order is undecided, since the lowest states are too close to rank with confidence."], "on_the_method": {"known_error": "We have no test on magnets or on bands as narrow as its holes', whose masses depend strongly on the functional and the U, and whose real carriers often hop as small polarons."}}, "run_times": {"this_property": ["r²SCAN+U single point with band energies, 8 runs (36 atoms, 5×5×5 k-mesh, spin-polarised): from 2.0 min (bands at 63 k-points) to 6.6 min (bands at 289 k-points) on 16 vCPUs (AMD EPYC), summing to 36 min.", "BoltzTraP2, band interpolation and Boltzmann transport (36 atoms, 6 bands, 592 irreducible k-points): 6 s on 4 vCPUs (AMD EPYC).", "Together these used 9.6 vCPU-hours."]}}